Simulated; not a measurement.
{"formula": "RbCeMgTe3", "space_group": "Cmcm", "property": "orbital make-up of the electronic states", "method": {"name": "r²SCAN+rVV10, with Löwdin's projections of the states", "program": "our DFT code", "known_error": "In our tests on 61 crystals, our DFT code and VASP agreed within 0.05 eV on a centre and 1 point on a share nine times in ten, but another choice of orbitals often changes a share by 10 to 60% of itself, and typically moves a centre by 0.1 eV, or by 0.3 for an early metal's d and 0.7 for a metal's p."}, "notes": ["Our DFT code projects the states on free atoms' orbitals, made orthogonal by Löwdin's method, and our own script averages over energy, so counts and shares are approximate.", "A shell's centre is the mean energy of the middle 80% of its filled states, over all its element's atoms, and its marks are the means around their 10% and 90% points. Its count includes its share of the bonds, so a formally empty shell has one too.", "Energies are from the valence-band top, and states are counted down to −12 eV, or −17 for Rb 4p, Ce 5d, Te 5s and Te 5p. A shell may have gaps between its marks, so its centre is a mean and needn't be a level. Weight in a distant band can pull a mark far out, and the centre too.", "The shares of the highest filled and the lowest empty state are means over any states that are degenerate with them. Those within 0.3 eV can differ, since a flatter band nearby can outweigh that state.", "The rest of the states lies in shells that aren't named, such as most elements' outer s, or in no orbital, as between the atoms. Most metals' empty p shells aren't projected on, so their neighbours' counts and shares take in part of that weight.", "The d shell of Ce is wide enough to take in part of the neighbours' states, so its weight in the filled states can be too high.", "These states are calculated without spin–orbit coupling, which would split Ce 4f, Rb 4p and Te 5p.", "The remaining notes are on the crystal's structure and ground state.", "r²SCAN leaves the 4f electron of trivalent Ce at the Fermi level, which can make an insulator a metal. A partly filled 4f shell has several states in r²SCAN, and a calculation can end in one that is up to 0.1 eV per atom above the lowest.", "r²SCAN+rVV10 can choose the wrong magnetic order, or give one to a crystal that really has none."], "caution": "The crystal's structure or ground state is in some doubt; see the notes after the results.", "values": {"filled_shells": {"Rb 4p": {"electrons_per_atom": 6.0, "centre_eV": -11.56, "lower_mark_eV": -11.7, "upper_mark_eV": -11.2}, "Ce 5d": {"electrons_per_atom": 1.8, "centre_eV": null, "lower_mark_eV": null, "upper_mark_eV": -1.7}, "Ce 4f": {"electrons_per_atom": 1.3, "centre_eV": -0.16, "lower_mark_eV": -1.4, "upper_mark_eV": 0.0}, "Te 5s": {"electrons_per_atom": 1.8, "centre_eV": -10.59, "lower_mark_eV": -11.3, "upper_mark_eV": -9.7}, "Te 5p": {"electrons_per_atom": 4.9, "centre_eV": -2.16, "lower_mark_eV": -3.5, "upper_mark_eV": -1.2}}, "shares_within_0.3_eV_of_the_valence_band_top_percent": {"Ce 4f": 99}, "shares_within_0.3_eV_of_the_conduction_band_bottom_percent": {"Ce 4f": 93, "Te 5p": 3, "Ce 5d": 2, "the rest": 2}, "shares_of_the_highest_filled_state_percent": {"Ce 4f": 100}, "shares_of_the_lowest_empty_state_percent": {"Ce 4f": 92, "Ce 5d": 5, "Te 5p": 1, "the rest": 2}}, "structure": {"cell": {"a": 4.629, "b": 15.857, "c": 12.187}, "sites": [["Rb", "4c", 0, 0.253, 0.25], ["Ce", "4a", 0, 0, 0], ["Mg", "4c", 0, 0.5367, 0.25], ["Te", "4c", 0, 0.9328, 0.25], ["Te", "8f", 0, 0.3683, 0.5603]], "relaxed_in": "r²SCAN+rVV10", "starting_structure": "a calculated one from the Open Quantum Materials Database"}, "ground_state": {"method": "r²SCAN+rVV10", "program": "our DFT code", "energy_above_hull_meV_per_atom": 11, "magnetic_order": "antiferromagnetic"}, "notes_on_the_results": {"notes": ["Part of Ce 5d lies far down, among the s bands, which pull its lower mark down to −9.2 eV, and can pull its centre too, which comes out at −2.98 eV, so neither is given as a value.", "The highest energy at which Rb 4p holds most of the states is −11.44 eV, and the next band begins 0.05 eV above that.", "The remaining notes are on the crystal's structure and ground state.", "Beside the open 4f shell of trivalent Ce, the gap in r²SCAN+rVV10 usually opens at the 4f levels, and one of this size was typically a third of HSE06's in our tests."]}, "run_times": {"this_property": ["Our DFT code, r²SCAN+rVV10 single point with density of states (24 atoms, 36 k-points, 245-point k-mesh for the density of states, spin-polarised): 6.5 min on 16 vCPUs (Intel Xeon)."]}}